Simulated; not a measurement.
{"formula": "MoNi4Pt3", "space_group": "I4/mmm", "property": "electric field gradients and quadrupole couplings", "method": {"name": "r²SCAN", "program": "our DFT code", "known_error": "These runs use our DFT code's usual PAW data, as the ground state did."}, "notes": ["The gradients are for atoms at rest. Vzz is the tensor's principal value of largest size. A coupling is the size of eQVzz/h, for the isotope's tabulated quadrupole moment Q (Stone, IAEA, INDC(NDS)-0833, 2021). A site's number counts its element's sites in the structure's order.", "Spin–orbit coupling is left out, which can move the gradients at and beside Pt. In our tests it moved some heavy elements' by next to nothing, and Bi's in Bi₂Se₃ by over half.", "The gradients are those of the magnetic state, whose order, uneven filling of the orbitals or slight distortion can give a site a gradient or an asymmetry that the structure's symmetry forbids. Where it makes a site's atoms differ, the largest is given. An NQR line leaves out the hyperfine field of that order, which would split it."], "caution": "Some of these results are doubtful; see the notes after them.", "structure": {"cell": {"a": 3.815, "c": 14.198}, "sites": [["Mo", "2a", 0, 0, 0], ["Ni", "8g", 0, 0.5, 0.1217], ["Pt", "2b", 0, 0, 0.5], ["Pt", "4e", 0, 0, 0.2524]], "relaxed_in": "r²SCAN", "starting_structure": "a calculated one from the Alexandria database"}, "values": {"sites": {"Mo": {"Vzz_1e21_V_per_m2": 4.46, "asymmetry": 0.0, "isotope": "95Mo", "quadrupole_coupling_size_MHz": 2.37, "highest_NQR_line_MHz": 0.711}, "Ni": {"Vzz_1e21_V_per_m2": 1.08, "asymmetry": 0.36, "isotope": "61Ni", "quadrupole_coupling_size_MHz": 4.23, "highest_NQR_line_MHz": 2.16}, "Pt1": {"Vzz_1e21_V_per_m2": -1.85, "asymmetry": 0.0, "Vzz_axis": "along c"}, "Pt2": {"Vzz_1e21_V_per_m2": 5.86, "asymmetry": 0.0, "Vzz_axis": "along c"}}}, "ground_state": {"method": "r²SCAN", "program": "our DFT code", "energy_above_hull_meV_per_atom": 84, "magnetic_order": "antiferromagnetic", "kind_of_order_is_decided_in_this_method": false}, "notes_on_the_results": {"notes": ["By Löwdin's projections in our DFT code, Pt1's d orbitals hold 8.88 electrons, and dxy + dx²−y² − (dxz + dyz)/2 − dz² is −0.12, with z along the axis of Vzz; Pt2's d orbitals hold 9.05 electrons, and dxy + dx²−y² − (dxz + dyz)/2 − dz² is −0.09, with z along the axis of Vzz. These counts move charge from anions to cations, so they compare only between sites with like neighbours, and to about 0.03 electron. A positive imbalance makes Vzz more positive, but uneven p orbitals, which aren't counted, often outweigh it.", "The gradient at Pt1 and Pt2 is what is left of large parts that cancel.", "The gradient at Ni is less sure than the known error says. In our repeats of gradients over 0.3 × 10²¹ V/m² that passed our other checks, our DFT code's and VASP's sizes differed by over a quarter at 17 of 48 sites of Ni, against 4% of the sites of most other elements.", "At Mo and Ni, a coarser mesh of k-points may change the gradient by up to a quarter, or by 0.04 × 10²¹ V/m² where it is small.", "We haven't compared a gradient at Pt1 and Pt2 with measurement, so the known error doesn't cover it.", "The remaining notes are on the crystal's structure and ground state.", "The magnetic order is undecided, since the lowest states are too close to rank with confidence. DFT often gives a metal weak moments that the real one lacks, so this one's may not be real."]}, "run_times": {"this_property": ["Our DFT code, r²SCAN single point with electric field gradients, 3 runs (8 atoms, 3,888 k-points, spin-polarised): 2.0 to 3.7 min each on 16 vCPUs (Intel Xeon), summing to 8.4 min.", "Our DFT code, r²SCAN search for the lowest filling of the orbitals with electric field gradients (8 atoms, 3,888 k-points, spin-polarised): 3.5 min on 16 vCPUs (Intel Xeon).", "Our DFT code, r²SCAN single point with electric field gradients on a coarser k-mesh as a check, 3 runs (8 atoms, 1,728 k-points, spin-polarised): 2.5 to 9.4 min each on 4 vCPUs (Intel Xeon), summing to 18 min.", "Our DFT code, r²SCAN search for the lowest filling of the orbitals with electric field gradients on a coarser k-mesh as a check (8 atoms, 1,728 k-points, spin-polarised): 5.8 min on 4 vCPUs (Intel Xeon).", "Our DFT code, r²SCAN single point (8 atoms, 972 k-points, spin-polarised): 41 s on 16 vCPUs (AMD EPYC).", "Together these used 4.9 vCPU-hours."]}}